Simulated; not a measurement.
{"formula": "TiCuZn11", "space_group": "C2/m", "property": "Bader charges", "method": {"name": "r²SCAN, with Bader's analysis of the density", "program": "our DFT code", "known_error": "In our tests on over 100 crystals, our DFT code's and VASP's mean charges of an element differed by 0.01 e in the median, and by about 0.3 e at most, in perchlorates, where our DFT code's match a calculation with all the electrons."}, "notes": ["Sites are numbered by element in the order of the structure's list, and are given only where an element's atoms differ by 0.05 e or more.", "A Bader charge is not an oxidation state: in a salt it's usually smaller, and in an alloy it also counts how the atoms share the space.", "Our own script averages the atoms' charges, and gives any maximum of the density on a bond between two like atoms of a non-metal or metalloid to those atoms.", "Electrons between the atoms, as in an electride, count as an atom's unless the density has a maximum there.", "The remaining notes are on the crystal's structure and ground state.", "r²SCAN can give a metal moments that are too large, or that the real one lacks, and can choose the wrong order."], "values": {"mean_charges_e": {"Ti": 1.27, "Cu": -0.32, "Zn": -0.09}, "charges_of_unlike_sites_e": {"Zn1": -0.07, "Zn2": -0.13, "Zn3": -0.12, "Zn4": -0.03}, "mean_basin_volumes_Å3": {"Ti": 13.2, "Cu": 13.1, "Zn": 14.3}}, "structure": {"cell": {"a": 5.02, "b": 12.102, "c": 6.539, "beta": 112.59}, "sites": [["Ti", "2a", 0, 0, 0], ["Cu", "2d", 0, 0.5, 0.5], ["Zn", "2c", 0, 0, 0.5], ["Zn", "4e", 0.25, 0.25, 0], ["Zn", "8j", 0.1014, 0.3958, 0.2116], ["Zn", "8j", 0.1834, 0.1716, 0.3509]], "relaxed_in": "r²SCAN", "starting_structure": "a calculated one from the Alexandria database"}, "ground_state": {"method": "r²SCAN", "program": "our DFT code", "energy_above_hull_meV_per_atom": 22, "magnetic_order": "antiferromagnetic"}, "run_times": {"this_property": ["Our DFT code, r²SCAN single point with Bader charges (26 atoms, 240 k-points, spin-polarised): 1.8 min on 16 vCPUs (AMD EPYC)."]}}